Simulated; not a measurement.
{"formula": "Ti4Ni2Zn5", "space_group": "P2/m", "property": "Bader charges", "method": {"name": "r²SCAN, with Bader's analysis of the density", "program": "our DFT code", "known_error": "In our tests on over 100 crystals, our DFT code's and VASP's mean charges of an element differed by 0.01 e in the median, and by about 0.3 e at most, in perchlorates, where our DFT code's match a calculation with all the electrons."}, "notes": ["Sites are numbered by element in the order of the structure's list, and are given only where an element's atoms differ by 0.05 e or more.", "A Bader charge is not an oxidation state: in a salt it's usually smaller, and in an alloy it also counts how the atoms share the space.", "Our own script averages the atoms' charges, and gives any maximum of the density on a bond between two like atoms of a non-metal or metalloid to those atoms.", "Electrons between the atoms, as in an electride, count as an atom's unless the density has a maximum there.", "The remaining notes are on the crystal's structure and ground state.", "r²SCAN can give a metal moments that are too large, or that the real one lacks, and can choose the wrong order."], "caution": "The crystal's structure or ground state is in some doubt; see the notes after the results.", "values": {"mean_charges_e": {"Ti": 1.17, "Ni": -1.02, "Zn": -0.53}, "charges_of_unlike_sites_e": {"Ti1": 1.21, "Ti2": 1.14, "Zn1": -0.44, "Zn2": -0.54, "Zn3": -0.56}, "mean_basin_volumes_Å3": {"Ti": 11.3, "Ni": 15.0, "Zn": 16.8}}, "structure": {"cell": {"a": 6.641, "b": 2.764, "c": 8.675, "beta": 93.16}, "sites": [["Ti", "2m", 0.243, 0, 0.5467], ["Ti", "2m", 0.3542, 0, 0.1208], ["Ni", "2n", 0.4415, 0.5, 0.3619], ["Zn", "1b", 0, 0.5, 0], ["Zn", "2n", 0.0656, 0.5, 0.2951], ["Zn", "2n", 0.2955, 0.5, 0.8336]], "relaxed_in": "r²SCAN", "starting_structure": "a calculated one from the Alexandria database"}, "ground_state": {"method": "r²SCAN", "program": "our DFT code", "energy_above_hull_meV_per_atom": 84, "magnetic_order": "ferrimagnetic", "kind_of_order_is_decided_in_this_method": false}, "notes_on_the_results": {"notes": ["The remaining notes are on the crystal's structure and ground state.", "The magnetic order is undecided, since the lowest states are too close to rank with confidence."]}, "run_times": {"this_property": ["Our DFT code, r²SCAN single point with Bader charges (11 atoms, 600 k-points, spin-polarised): 82 s on 16 vCPUs (AMD EPYC)."]}}